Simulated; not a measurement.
{"formula": "V3Ru4Cu", "space_group": "R-3m", "property": "Mössbauer parameters", "of": {"nucleus": "99Ru"}, "method": {"name": "r²SCAN", "program": "dft", "known_error": "In our tests its isomer shifts missed 11 measured ones by 0.06 mm/s on average, of a range of 1.9."}, "notes": ["The parameters are for atoms at rest. Velocities are for the γ ray of 89.4 keV. The coupling is eQVzz, for the excited level's tabulated quadrupole moment Q of +231 mb (Stone, IAEA, INDC(NDS)-0833, 2021). A site's number counts its element's sites in the structure's order.", "The isomer shift is against Ru metal, from the density at the nucleus by a straight line that is fitted to the measured shifts of 11 sites. Four of those are complex ions, which we calculated in salts of our own choice. We haven't compared this nucleus's calculated couplings with measured ones."], "values": {"sites": {"Ru1": {"isomer_shift_mm_per_s": -0.02, "quadrupole_coupling_mm_per_s": 0.33, "Vzz_1e21_V_per_m2": 4.29, "asymmetry": 0, "Vzz_axis": "along c (towards a neighbouring V)"}, "Ru2": {"isomer_shift_mm_per_s": 0.01, "quadrupole_coupling_mm_per_s": -0.15, "Vzz_1e21_V_per_m2": -1.96, "asymmetry": 0, "Vzz_axis": "along c (along its bonds to Cu and V)"}}, "mean_isomer_shift_mm_per_s": -0.01}, "structure": {"cell": {"a": 4.204, "c": 20.59}, "sites": [["V", "3a", 0, 0, 0], ["V", "6c", 0, 0, 0.2436], ["Ru", "6c", 0, 0, 0.1197], ["Ru", "6c", 0, 0, 0.371], ["Cu", "3b", 0, 0, 0.5]], "relaxed_in": "r²SCAN", "starting_structure": "a guess, made by putting other elements into another crystal's structure, and relaxing or resizing it with learned potentials"}, "ground_state": {"method": "r²SCAN", "program": "dft", "energy_above_hull_meV_per_atom": 0, "magnetic_order": "none"}, "notes_on_the_results": {"notes": ["By Löwdin's projections, Ru1's d orbitals hold 7.40 electrons, and dxy + dx²−y² − (dxz + dyz)/2 − dz² is +0.08, with z along the axis of Vzz; Ru2's d orbitals hold 7.35 electrons, and dxy + dx²−y² − (dxz + dyz)/2 − dz² is −0.07, with z along the axis of Vzz. These counts move charge from anions to cations, so they compare only between sites with like neighbours, and to about 0.03 electron. A positive imbalance makes Vzz more positive, but uneven p orbitals, which aren't counted, often outweigh it."]}, "run_times": {"this_property": ["r²SCAN single point with electric field gradients, 2 runs (8 atoms): 15 s (2,048 k-points) and 23 s (4,000 k-points) on 16 vCPUs (AMD EPYC).", "r²SCAN single point (8 atoms, 864 k-points): 28 s on 4 vCPUs (AMD EPYC).", "Together these used 12 vCPU-minutes."]}}